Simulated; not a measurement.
{"series": "Capture at the (+6/+5) level of S on an anion's site, in several hosts", "what_changes": "the host", "about": "These values are gathered from the members' own records, and the series may have further members that aren't given here. A pair of members is compared in the methods that have both. The methods disagree on it if two put it in opposite orders, each by more than any stated margin, and it's otherwise too close to tell if one is within that margin. Signs are counted likewise. A percentage is null where the mean size is within the margin. Agreement between methods doesn't show that they're right.", "quantities": [{"quantity": "the level above the valence band, in eV", "methods_and_checks": ["DFT, in supercells of 120 to 224 sites, with the screened hybrid HSE06, r²SCAN with 1/ε∞ of exact exchange (DD-r²SCAN), the middle-range hybrid HISS and plain r²SCAN. Each has its own band edges and its own curves, along the line between the two charges' minima. A small v is a vacancy. HSE06's levels passed their lab check, missing 55 measured ones, mostly in Si, Ge and GaN, by 0.13 eV on average (10% of the gap), while HISS's and r²SCAN's failed it. HSE06's differences within a host missed by 0.14 eV, nearly their own mean size, its only three in oxides were about 0.4 eV too shallow, and no gate oxide or silicon nitride was checked."], "members": [{"member": "S_O in bixbyite In₂O₃", "note": "+5 is never the stable charge. Its own record has further notes. In S_O(+6), S has left its site. In S_O(+5), S has left its site. The search for starts, in HSE06 or r²SCAN, met a state well under its own lowest S_O(+6), at this charge or another, in which the host had rearranged further or another defect had formed. That state wasn't taken as a start.", "HSE06": 1.5, "DD-r²SCAN": 1.91, "HISS": 2.13, "r²SCAN": 0.45}, {"member": "S_O in Hf₀.₅Zr₀.₅O₂ in hafnia's polar orthorhombic form, with Hf and Zr in alternate (001) planes", "note": "It lies on site 4 of O's 4 kinds (2 Hf and 2 Zr at a mean 2.19 Å in the crystal). +5 is never the stable charge. Its own record has further notes. At charges of +5 and above the search for structures is much less sure in this polar host. In S_O(+6), S has left its site. In S_O(+5), S has left its site.", "HSE06": 3.06, "DD-r²SCAN": 3.36, "HISS": 3.7, "r²SCAN": 2.12}], "agreement": {"margin": 0.03, "all methods": {"on_each_member's_sign": {"agree": 2, "disagree": 0}, "on_each_pair's_order": {"disagree": 0}}, "DD-r²SCAN against HSE06": {"on_each_member's_sign": {"agree": 2, "disagree": 0}, "on_each_pair's_order": {"disagree": 0}, "mean_difference": 0.355, "mean_absolute_difference_as_percent_of_the_mean_size": 15.6, "mean_absolute_difference_in_changes_between_members_as_percent_of_their_mean_size": 7.1}, "HISS against HSE06": {"on_each_member's_sign": {"agree": 2, "disagree": 0}, "on_each_pair's_order": {"disagree": 0}, "mean_difference": 0.635, "mean_absolute_difference_as_percent_of_the_mean_size": 27.9, "mean_absolute_difference_in_changes_between_members_as_percent_of_their_mean_size": 0.6}, "r²SCAN against HSE06": {"on_each_member's_sign": {"agree": 2, "disagree": 0}, "on_each_pair's_order": {"disagree": 0}, "mean_difference": -0.995, "mean_absolute_difference_as_percent_of_the_mean_size": 43.6, "mean_absolute_difference_in_changes_between_members_as_percent_of_their_mean_size": 7.1}}}, {"quantity": "the mean of the two charges' relaxation energies, in eV", "methods_and_checks": ["DFT, in supercells of 120 to 224 sites, with the screened hybrid HSE06, r²SCAN with 1/ε∞ of exact exchange (DD-r²SCAN), the middle-range hybrid HISS and plain r²SCAN. Each has its own band edges and its own curves, along the line between the two charges' minima. A small v is a vacancy. These missed their lab check: 20 in HSE06, mostly in GaN, were too large by 0.17 eV on average (53% of their mean), as an offset and not a factor, though changes within a host were good to 28%."], "members": [{"member": "S_O in bixbyite In₂O₃", "note": "+5 is never the stable charge. Its own record has further notes. In S_O(+6), S has left its site. In S_O(+5), S has left its site. HSE06's, DD-r²SCAN's, HISS's and r²SCAN's rest on an extended curve. In r²SCAN the relaxation energy of S_O(+6) is from a calculated point that the curves leave out, where the carrier has partly spread.", "DD-r²SCAN": 3.0, "HISS": 3.29}, {"member": "S_O in Hf₀.₅Zr₀.₅O₂ in hafnia's polar orthorhombic form, with Hf and Zr in alternate (001) planes", "note": "It lies on site 4 of O's 4 kinds (2 Hf and 2 Zr at a mean 2.19 Å in the crystal). +5 is never the stable charge. Its own record has further notes. At charges of +5 and above the search for structures is much less sure in this polar host. In S_O(+6), S has left its site. In S_O(+5), S has left its site.", "HSE06": 2.03, "DD-r²SCAN": 2.11, "HISS": 2.28, "r²SCAN": 1.83}]}, {"quantity": "the classical barrier to capturing an electron, in eV, where the level is in the gap and the curves give one under 2.5", "methods_and_checks": ["DFT, in supercells of 120 to 224 sites, with the screened hybrid HSE06, r²SCAN with 1/ε∞ of exact exchange (DD-r²SCAN), the middle-range hybrid HISS and plain r²SCAN. Each has its own band edges and its own curves, along the line between the two charges' minima. A small v is a vacancy. These missed their lab check: half of 16 in HSE06 were 0.12 to 2.3 eV where the measured activation energy is under 0.09, so a high one doesn't show that the real capture is slow."], "members": [{"member": "S_O in bixbyite In₂O₃", "note": "+5 is never the stable charge. Its own record has further notes. In S_O(+6), S has left its site. In S_O(+5), S has left its site. HSE06's is 0.2 to 0.4, by where the extension begins. DD-r²SCAN's and HISS's rest on an extended curve."}, {"member": "S_O in Hf₀.₅Zr₀.₅O₂ in hafnia's polar orthorhombic form, with Hf and Zr in alternate (001) planes", "note": "It lies on site 4 of O's 4 kinds (2 Hf and 2 Zr at a mean 2.19 Å in the crystal). +5 is never the stable charge. Its own record has further notes. At charges of +5 and above the search for structures is much less sure in this polar host. In S_O(+6), S has left its site. In S_O(+5), S has left its site. HSE06's is 0.1 to 0.7, by where the extension begins. In HSE06 the range of the electron's barrier includes an extension from a point at which two orbitals seem to mix, which tends to be too high. In DD-r²SCAN and HISS the carrier moves to other atoms on the way to the conduction band, and the curves follow it."}]}, {"quantity": "the classical barrier to capturing a hole, in eV, where the level is in the gap and the curves give one under 2.5", "methods_and_checks": ["DFT, in supercells of 120 to 224 sites, with the screened hybrid HSE06, r²SCAN with 1/ε∞ of exact exchange (DD-r²SCAN), the middle-range hybrid HISS and plain r²SCAN. Each has its own band edges and its own curves, along the line between the two charges' minima. A small v is a vacancy. These missed their lab check: half of 16 in HSE06 were 0.12 to 2.3 eV where the measured activation energy is under 0.09, so a high one doesn't show that the real capture is slow."], "members": [{"member": "S_O in bixbyite In₂O₃", "note": "+5 is never the stable charge. Its own record has further notes. In S_O(+6), S has left its site. In S_O(+5), S has left its site. r²SCAN's rests on an extended curve."}, {"member": "S_O in Hf₀.₅Zr₀.₅O₂ in hafnia's polar orthorhombic form, with Hf and Zr in alternate (001) planes", "note": "It lies on site 4 of O's 4 kinds (2 Hf and 2 Zr at a mean 2.19 Å in the crystal). +5 is never the stable charge. Its own record has further notes. At charges of +5 and above the search for structures is much less sure in this polar host. In S_O(+6), S has left its site. In S_O(+5), S has left its site.", "HSE06": 0.05, "r²SCAN": 0.0}]}]}